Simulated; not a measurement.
{"formula": "TaS5", "space_group": "P2_1/m", "property": "optical response and colour of a metal", "method": {"name": "r²SCAN+rVV10", "program": "dft", "known_error": "In our tests on 21 metals, its reflectance near 633 nm missed the measured one by 4 percentage points in the median, but by 19 to 28 in copper, TiN and AuAl₂, and in an earlier test by 38 in VN."}, "notes": ["The spectrum is that of independent particles, without local fields or spin–orbit coupling. The free electrons' damping isn't calculated, but taken as 0.1 eV. The transitions between bands are smeared by 0.1 eV, and their lifetimes, which would smooth peaks and dips, are left out.", "A reflectance is a flat surface's at normal incidence, and the colour is that of its mirror reflection in daylight. They and ε are means over polarisations. The film is free-standing and has that mean ε, and the sunlight is AM1.5G. The sphere is far smaller than the wavelength, and a value for a range is a mean over photon energy. The dip is the lowest clear local minimum from 390 to 750 nm, and its place is only rough.", "Local fields would change ε most for light polarised perpendicular to its layers.", "The lowest plasmon is taken as the first energy at which ε₁ rises through zero with an ε₂ under 2, or under 5 if that zero is sharp. The strongest peak of energy loss can lie far higher."], "values": {"unscreened_plasma_energy_of_free_electrons_eV": 2.66, "least_unscreened_plasma_energy_over_polarisations_eV": 0.81, "polarisation_of_plasmon_and_onset": "in the direction in which the crystal conducts best", "lowest_plasmon_eV": 1.15, "interband_onset_eV": null, "width_of_clear_window_above_plasmon_eV": 0.07, "reflectance_percent": {"450 nm": 27, "550 nm": 33, "633 nm": 32, "650 nm": 31}, "permittivity_at_633_nm": {"ε1": 9.1, "ε2": 6.3}, "dip_in_reflectance": {"wavelength_nm": 440, "reflectance_percent": 27}, "interband_ε2": {"0.5 eV": 2.8, "0.75 eV": 0.93, "1 eV": 0.48, "1.25 eV": 0.87, "1.5 eV": 3.9, "2 eV": 6.6, "3 eV": 4.8, "5 eV": 6.5}, "colour_CIELAB": {"L*": 63, "a*": 0, "b*": 7, "C*": 7}, "sunlight_absorbed_by_an_opaque_piece_percent": 68, "daylight_through_a_10_nm_film_percent": 50, "width_of_hyperbolic_range_eV": 0.76, "absorption_of_a_small_sphere_in_water_um2_per_um3": {"400 to 700 nm": 10, "700 to 1350 nm": 5.0}, "mean_interband_ε2_from_800_to_2500_nm": 1.5}, "structure": {"cell": {"a": 3.459, "b": 11.832, "c": 6.506, "beta": 105.35}, "sites": [["Ta", "2e", 0.2309, 0.25, 0.0852], ["S", "2e", 0.5837, 0.25, 0.8077], ["S", "4f", 0.147, 0.0499, 0.9227], ["S", "4f", 0.1451, 0.6628, 0.6651]], "relaxed_in": "r²SCAN+rVV10", "starting_structure": "a calculated one from the Alexandria database"}, "ground_state": {"method": "r²SCAN+rVV10", "program": "dft", "energy_above_hull_meV_per_atom": 101, "magnetic_order": "none"}, "notes_on_the_results": {"notes": ["The free electrons' plasma energy is 2.66 eV (4.2 along a, 1.6 along b and 0.8 perpendicular to the ab plane). The plasmon is given for light polarised in the direction in which the crystal conducts best. With the transitions between bands, the lowest plasmon lies at 1.15 eV, where that polarisation's ε₁ rises through zero and ε₂, with the free electrons' part, is 1.8.", "Up to 8 eV, the mean ε₂ of the transitions between bands has local peaks of 8.2 at 2.2 eV, 8.9 at 4.2 eV and 9.4 at 5.5 eV. For light polarised in the direction in which the crystal conducts best, the ε₂ of the transitions between bands is already over 1 at 0.3 eV, the lowest energy that is looked at, so no onset is given. But it falls under 1 higher up. Counting only energies below 5 eV, it stays there longest from 0.84 eV, and that stretch ends at 1.22 eV. It stays under 1 from the plasmon up to 1.22 eV, which is a clear window of 0.07 eV, less than the transitions are smeared by.", "At 633 nm, by axis, ε is 7.1 + 8.0i nearly perpendicular to the bc plane, 8.7 + 2.0i at 6° from c and 11 + 8.8i along b. Depending on the polarisation, the reflectance runs from 24 to 36%, a contrast of 12 points.", "Between 0.5 and 5 eV, a small sphere of it in water absorbs with its most prominent peak at 1.06 eV, where its cross-section for each volume is 18 μm² per μm³ and ε is −3.5 + 2.1i for the polarisation that absorbs most. By 5 eV that cross-section has risen further, to 27. The sphere's plasmon needs ε₁ near −3.5 and a small ε₂.", "From 0.34 eV to 1.10 eV the crystal is hyperbolic: ε₁ is negative for one polarisation and positive for another, and in both larger in size than ε₂. The loss matters least at 0.68 eV, where ε is −27 + 7.1i along a and 6.0 + 0.48i perpendicular to the ab plane. Its lower end is set by the positive ε₁, and just beyond it ε is 1.9 + 2.0i perpendicular to the ab plane. Its upper end is set by the negative ε₁, and just beyond it ε is −1.6 + 1.9i at 3° from a."]}, "run_times": {"this_property": ["r²SCAN+rVV10 single point with independent-particle optics (12 atoms, 252 k-points, 83 empty bands): 4.7 min on 16 vCPUs (AMD EPYC)."]}}